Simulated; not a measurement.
{"formula": "Ba2CaRuO6", "space_group": "Fm-3m", "property": "surface energy and work function", "of": {"face": "(1 1 1)", "termination": "half a plane of Ca, with Ba at 1.20 Å beneath it as cut"}, "method": {"name": "r²SCAN on a slab", "program": "dft", "known_error": "In our r²SCAN tests on four faces of Fe and Ni, work functions were 0.25 to 1.0 eV too low, and Fe's mean surface energy matched measurement; other magnets' are untested."}, "notes": ["The slab was started in the crystal's magnetic order, and no other was tried at the face.", "The surface stress is rough: in our test on one face of a metal, it went from 0.8 to 1.9 N/m with the mesh and the thickness.", "The moments are sizes, for each element's outermost atoms, however deep those lie. Each is within a sphere whose radius is about 0.4 of its atom's shortest bond, so a change in that bond at the face changes the value by that alone.", "The cut leaves half of one plane on each side, and a face that ends in a whole plane can have very different values.", "The cut breaks 19.9 Ba–O (2.95 Å) and 10.0 Ca–O (2.26 Å) bonds per nm², for the two new faces together.", "The slab is bare and stoichiometric. A learned potential (PET-OMat) chose its cut and starting positions, from which r²SCAN relaxed it. A reconstruction may have been missed, and no other thickness was tried.", "The remaining notes are on the crystal's structure and ground state.", "Without a U, r²SCAN can turn an insulating oxide or halide with moments into a metal.", "r²SCAN can give a metal moments that are too large, or that the real one lacks, and can choose the wrong order."], "caution": "The crystal's structure or ground state is in some doubt; see the notes after the results.", "values": {"surface_energy_J_per_m2": 1.11, "work_function_eV": 2.66, "tensile_surface_stress_averaged_over_directions_N_per_m": 0.7, "outer_atoms_move_out_from_slab_middle_A": {"Ca": -0.18}, "moment_within_spheres_of_topmost_atoms_μB": {"Ru": 0.94}, "their_moment_within_spheres_in_the_crystal_μB": {"Ru": 1.07}}, "structure": {"cell": {"a": 8.343}, "sites": [["Ba", "8c", 0.25, 0.25, 0.25], ["Ca", "4a", 0, 0, 0], ["Ru", "4b", 0.5, 0.5, 0.5], ["O", "24e", 0.2707, 0, 0]], "relaxed_in": "r²SCAN", "starting_structure": "a calculated one from the Open Quantum Materials Database", "slab": {"atoms": 60, "thickness_A": 14.5, "surface_cell": {"a": 5.9, "b": 10.22, "gamma": 90.0}}}, "ground_state": {"method": "r²SCAN", "program": "dft", "energy_above_hull_meV_per_atom": 0, "magnetic_order": "ferromagnetic"}, "notes_on_the_results": {"notes": ["Another cut of this face gives 1.16 J/m², as the mean of its two sides.", "The remaining notes are on the crystal's structure and ground state.", "The crystal's relaxation began in space group I4/m with 10 atoms in the primitive cell, and ended within 0.03 Å of the higher symmetry of space group Fm-3m.", "The Ru ions lie on a symmetry axis and, by a rough count from the net moment, may have their d level partly filled. Uniform strains that split it led to no clearly lower state, but no run started from a Jahn–Teller distortion that alternates from ion to ion. So r²SCAN could have missed a gap that needs such a distortion, or an order of the orbitals or charges.", "The ground state leaves out spin–orbit coupling, which is strong on Ru, and can change or remove the moments, and with them the order and any gap."]}, "run_times": {"this_property": ["The learned potential PET-OMat, first guess at the structure, which DFT may not use (10 atoms): 10 s on 4 vCPUs (AMD EPYC).", "The learned potential PET-OMat, screening and relaxations of candidate slabs, 3 runs (at most 96 atoms): from 88 s (1 face) to 3.1 min (7 faces) on 16 vCPUs (AMD EPYC), summing to 6.3 min.", "r²SCAN relaxation in a fixed cell, 4 runs (spin-polarised, cell with vacuum): from 2.5 min (40 atoms, 35 k-points, 6 steps) to 8.4 min (60 atoms, 28 k-points, 11 steps) on 16 vCPUs (Intel Xeon), summing to 19 min.", "r²SCAN single point, 8 runs (spin-polarised): from 54 s (10 atoms, 1,540 k-points) to 6.1 min (30 atoms, 100 k-points, cell with vacuum) on 16 vCPUs, summing to 24 min.", "Together these used 13 vCPU-hours.", "These runs were for 4 cuts of its faces together."]}}